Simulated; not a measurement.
{"formula": "Ag2ScNpO6", "space_group": "P2_1/c", "property": "Bader charges", "method": {"name": "r²SCAN, with Bader's analysis of the density", "program": "our DFT code", "known_error": "In our tests on over 100 crystals, our DFT code's and VASP's mean charges of an element differed by 0.01 e in the median, and by about 0.3 e at most, in perchlorates, where our DFT code's match a calculation with all the electrons."}, "notes": ["A Bader charge is not an oxidation state: in a salt it's usually smaller, and in an alloy it also counts how the atoms share the space.", "Our own script averages the atoms' charges, and gives any maximum of the density on a bond between two like atoms of a non-metal or metalloid to those atoms.", "The values leave out spin–orbit coupling.", "The remaining notes are on the crystal's structure and ground state.", "Where empty 5f levels set the gap, that in r²SCAN can be far narrower than a hybrid functional's, and we haven't tested it against measurement.", "With spin–orbit coupling a gap in r²SCAN is usually too narrow, so it needn't be nearer the real one than the gap without."], "values": {"mean_charges_e": {"Ag": 0.74, "Sc": 2.14, "Np": 2.91, "O": -1.09}, "mean_basin_volumes_Å3": {"Ag": 16.9, "Sc": 8.3, "Np": 12.9, "O": 12.3}}, "structure": {"cell": {"a": 5.603, "b": 5.719, "c": 9.793, "beta": 124.91}, "sites": [["Ag", "4e", 0.2462, 0.023, 0.7513], ["Sc", "2a", 0, 0, 0], ["Np", "2d", 0.5, 0, 0.5], ["O", "4e", 0.1644, 0.2025, 0.4538], ["O", "4e", 0.2582, 0.7115, 0.4563], ["O", "4e", 0.3409, 0.0237, 0.2545]], "relaxed_in": "r²SCAN", "starting_structure": "a calculated one from the Alexandria database"}, "ground_state": {"method": "r²SCAN", "program": "our DFT code", "energy_above_hull_meV_per_atom": 46, "magnetic_order": "none"}, "run_times": {"this_property": ["Our DFT code, r²SCAN single point with Bader charges (20 atoms, 150 k-points): 21 s on 16 vCPUs (Intel Xeon)."]}}